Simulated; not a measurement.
{"formula": "TlPrMo2O8", "space_group": "P4/nnc", "property": "surface energy and band edges", "of": {"face": "(1 1 2)", "termination": "O, with O at 0.58 Å and O at 1.06 Å beneath it as cut"}, "method": {"name": "r²SCAN on a slab, with HSE06 for the band edges that are marked so", "program": "our DFT code", "known_error": "In our tests on ten faces, ionisation energies were on average 0.4 eV off in HSE06 and 0.8 in r²SCAN, and up to 1.1 and 1.7 too low (MgO), and seven faces' affinities 0.3 and 0.4 eV off on average, and up to 0.9 and 1.2; the surface energy is untested."}, "notes": ["The band edges are the crystal's own, and leave out the face's states in the gap.", "The cut parts a slightly buckled plane of atoms, and a face that ends in the whole plane can have very different values.", "The cut breaks 3.4 Mo–O (1.77 Å), 3.4 Pr–O (2.48 Å) and 3.4 Tl–O (3.02 Å) bonds per nm², for the two new faces together.", "The band edges leave out the 4f levels of Pr, which may really lie in the gap and set the ionisation energy or the affinity.", "The slab is bare and stoichiometric. A learned potential (PET-OMat) chose its cut and starting positions, from which r²SCAN relaxed it, with its middle held. A reconstruction may have been missed.", "The remaining notes are on the crystal's structure and ground state.", "Pr is calculated as trivalent, with its 4f electrons held in the core, so their moment and levels are left out. Its PAW file is pslibrary's, regenerated with an added f projector that was set by agreement with VASP.", "Pr's filled 4f level can really lie above the anions' bands, and narrow the gap greatly.", "The gap in r²SCAN is usually too narrow, unless a real 4f level lies inside it.", "The ground state's values with spin–orbit coupling are our DFT code's without it, plus the changes that VASP finds in r²SCAN, since our DFT code can't add it with our PAW files that hold 4f electrons in the core."], "caution": "Some of these results are doubtful; see the notes after them.", "values": {"surface_energy_J_per_m2": 0.44, "ionisation_energy_eV": 7.16, "electron_affinity_eV": 3.34, "ionisation_energy_hse06_eV": 7.66, "electron_affinity_hse06_eV": 3.03, "gap_at_face_eV": 3.58, "filled_surface_states_above_valence_top_eV": 0.25, "tensile_surface_stress_averaged_over_directions_N_per_m": 1.1, "outer_atoms_move_out_from_slab_middle_A": {"O": -0.44}}, "structure": {"origin_choice": 2, "cell": {"a": 6.312, "c": 9.633}, "sites": [["Tl", "2a", 0.25, 0.25, 0.25], ["Pr", "2b", 0.25, 0.25, 0.75], ["Mo", "4d", 0.25, 0.75, 0], ["O", "16k", 0.0585, 0.6329, 0.1102]], "relaxed_in": "r²SCAN", "starting_structure": "a calculated one from the Materials Project", "slab": {"atoms": 144, "thickness_A": 19.6, "surface_cell": {"a": 8.93, "b": 13.13, "gamma": 90.0}}}, "ground_state": {"method": "r²SCAN", "program": "our DFT code", "energy_above_hull_meV_per_atom": 0, "magnetic_order_without_4f_moments": "none"}, "notes_on_the_results": {"notes": ["Relaxing forms new Mo–O bonds of 1.78 Å in place of severed ones.", "It moves O atoms by up to 1.4 Å, so the values are of a face that has rearranged, and may no longer end as it was cut.", "The surface stress isn't converged with thickness: a thinner slab gives 1.6 N/m.", "The values leave out spin–orbit coupling, which takes the crystal's gap from 3.82 to 3.77 eV, and can move both band edges.", "Another cut of this face gives 0.44 J/m²."]}, "run_times": {"this_property": ["The learned potential PET-OMat, first guess at the structure, which DFT may not use (24 atoms): 11 s on 4 vCPUs (AMD EPYC).", "The learned potential PET-OMat, screening and relaxations of candidate slabs, 4 runs (at most 128 atoms): from 4.6 min (1 face) to 17 min (13 faces) on 16 vCPUs (AMD EPYC), summing to 36 min.", "Our DFT code, r²SCAN relaxation in a fixed cell, 8 runs (cell with vacuum): from 19 s (72 atoms, 6 k-points, 5 steps) to 3.6 min (96 atoms, 4 k-points, 9 steps) on 16 vCPUs, summing to 15 min.", "Our DFT code, r²SCAN single point, 14 runs: from 11 s (48 atoms, 12 k-points, cell with vacuum) to 4.2 min (72 atoms, 45 k-points, cell with vacuum) on 16 vCPUs, summing to 16 min.", "Our DFT code, r²SCAN single point, 5 runs: from 12 s to 50 s (both of those: 24 atoms, 48 k-points) on 4 vCPUs, summing to 2.3 min.", "Our DFT code, r²SCAN single point with band energies, 4 runs (cell with vacuum): from 57 s (72 atoms, 12 k-points, bands at 17 k-points) to 4.6 min (144 atoms, 6 k-points, bands at 14 k-points) on 16 vCPUs, summing to 13 min.", "Our DFT code, r²SCAN single point with band energies, 2 runs (24 atoms, bands at 1 k-point): 11 s (18 k-points) and 14 s (32 k-points) on 4 vCPUs (Intel Xeon).", "Our DFT code, HSE06 single point with band energies (24 atoms, 18 k-points, bands at 3 k-points): 49 s on 16 vCPUs (AMD EPYC).", "Our DFT code, HSE06 single point (48 atoms, 4 k-points, cell with vacuum): 17 min on 16 vCPUs (Intel Xeon).", "Our DFT code, HSE06 single point, 3 runs (96 atoms, 2 k-points, cell with vacuum): 45 min to 1.7 h each on 32 vCPUs (Intel Xeon), summing to 3.9 h.", "Together these used 152 vCPU-hours.", "These runs were for 5 cuts of its faces together."]}}